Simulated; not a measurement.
{"formula": "BiSb7Te12", "space_group": "C2/m", "property": "point defect", "of": {"defect": "interstitial Bi"}, "method": {"name": "r²SCAN+rVV10 supercell at one k-point, searched from several starting structures in PBEsol, corrected for its size, and set against HSE06's band edges", "program": "VASP 6.6.1, with our DFT code for the band edges and the permittivity, and pydefect 0.10.1 for the correction", "known_error": "This sort of defect wasn't checked systematically, but donors' levels deeper than 0.1 eV were 0.4 eV from measured ones on average, and anion vacancies' 0.6 eV; formation energies were 0.5 eV off for Schottky and Frenkel pairs, nearly all in halides, and a like calculation of neutral oxygen vacancies was 0.8 eV off."}, "notes": ["Only its likeliest places were calculated, so a lower one may have been missed. Only the nearest neighbours are listed, so longer bonds may be left out.", "The remaining notes are on the crystal's structure and ground state.", "The ground state's band edges weren't searched for again with spin–orbit coupling, so its gap with that may be too wide. The ground state's two gaps alone don't show whether spin–orbit coupling has inverted the bands.", "Without spin–orbit coupling, the gap in r²SCAN+rVV10 of a compound of Pb, Bi or Po can be far wider than the real one, as it is in PbTe and Bi₂Te₃.", "With spin–orbit coupling a gap in r²SCAN+rVV10 is usually too narrow, unless the bands are inverted, so it needn't be nearer the real one than the gap without."], "structure": {"cell": {"a": 14.898, "b": 17.192, "c": 11.474, "beta": 115.62}, "sites": [["Bi", "4i", 0.1035, 0, 0.8066], ["Sb", "4i", 0.3949, 0, 0.1879], ["Sb", "8j", 0.1004, 0.2498, 0.8055], ["Sb", "8j", 0.146, 0.375, 0.1919], ["Sb", "8j", 0.1477, 0.1257, 0.1908], ["Te", "2a", 0, 0, 0], ["Te", "2b", 0, 0.5, 0], ["Te", "4g", 0, 0.2499, 0], ["Te", "4i", 0.2198, 0, 0.6411], ["Te", "4i", 0.2852, 0, 0.3531], ["Te", "8j", 0.0341, 0.3754, 0.3547], ["Te", "8j", 0.0393, 0.1284, 0.3591], ["Te", "8j", 0.215, 0.2503, 0.6455], ["Te", "8j", 0.2491, 0.3741, -0.0004]], "relaxed_in": "r²SCAN+rVV10", "starting_structure": "an ordered model of a disordered alloy, made by putting other elements into a structure from the Materials Project or the Crystallography Open Database and relaxing it with the learned potential PET-OMat"}, "values": {"host_band_gap_eV": 0.48, "stable_charges": [3, 2, 1, 0], "further_charges_may_be_stable": true, "transition_levels": [{"charges": "+3/+2", "above_valence_band_eV": 0.47, "below_conduction_band_eV": 0.01, "kind": "shallow donor"}, {"charges": "+2/+1", "above_valence_band_eV": 0.48, "below_conduction_band_eV": 0.0, "kind": "shallow donor"}, {"charges": "+1/0", "above_valence_band_eV": 0.48, "below_conduction_band_eV": 0.0, "kind": "shallow donor"}], "formation_energy_with_fermi_level_at_valence_band_top_eV": {"+3": 1.27, "+2": 1.75, "+1": 2.22, "0": 2.71}, "formation_energy_with_fermi_level_in_mid_gap_eV": 2.0, "growth_for_these_energies": {"favours_the_defect": "most", "chemical_potentials_from_elements_at_0_K_eV": {"Bi": -0.33}, "in_equilibrium_with": ["elemental Sb", "solid BiSb₃Te₆ from the Materials Project"]}}, "ground_state": {"method": "r²SCAN+rVV10", "program": "our DFT code", "energy_above_hull_meV_per_atom": 0, "magnetic_order": "none"}, "notes_on_the_results": {"notes": ["Charges from +3 to +1 were calculated, in a supercell of 80 atoms whose images lie 13.7 Å apart. There, at one mean-value k-point, away from Γ, VASP relaxed twelve defect structures with PBEsol, and then, with r²SCAN+rVV10, the best at each charge that the defect held. A relaxation stops, often at its first step in the second functional, once it is predicted to gain under 4 meV more in the first or 8 meV in the second, and that gain is counted. One that runs out of steps may have up to 50 meV left. The size correction (after Kumagai and Oba) uses a static permittivity of 24 to over 200 by axis, from our DFT code's perturbation theory with r²SCAN. That functional gives this crystal a direct gap of only 0.34 eV, so the permittivity is a rough one, from a coarse k-mesh that avoids the points of high symmetry.", "Aligned by the mean electrostatic potential, HSE06's valence-band top lies 0.12 eV below r²SCAN+rVV10's, and its conduction-band bottom 0.05 eV above r²SCAN+rVV10's, whose gap is 0.31 eV with the supercell's settings. These values leave out spin–orbit coupling, which narrows the ground state's gap by 0.14 eV. Unless it is said below, a deep level stays put while those edges move, so its depth changes by that edge's shift.", "The level (+3/+2) is shallow: no deeper state of its electron was found by a search that began in PBEsol, and a hydrogen-like model with a calculated band mass of 0.18 free-electron masses binds it by under 0.01 eV. The level (+2/+1) is shallow: no deeper state of its electron was found by a search that began in PBEsol, and a hydrogen-like model with a calculated band mass of 0.18 free-electron masses binds it by under 0.01 eV. The level (+1/0) is shallow: no supercell had that charge, and a hydrogen-like model with a calculated band mass of 0.18 free-electron masses binds it by under 0.01 eV.", "At a charge of +3, it has 6 Te at 3.07 Å and 2 Bi at 3.56 Å.", "From its element at 0 K, whatever else that would form, it costs 0.32 eV less.", "No run was made at a charge of 0, so a deeper state there isn't ruled out. No run was made at a negative charge, since the search stops where PBEsol shows no level of the defect's own for more electrons, so such a state isn't ruled out. The search stops at a charge of +3, though the defect has more electrons to lose. So a level may be missing, and the formation energy too high where the Fermi level is low."]}, "run_times": {"this_property": ["Our DFT code, r²SCAN single point (40 atoms, 8 k-points): 31 s on 4 vCPUs (Intel Xeon).", "Our DFT code, r²SCAN single point (40 atoms, 36 k-points): 30 s on 16 vCPUs (AMD EPYC).", "Our DFT code, r²SCAN single point with band energies, 4 runs (40 atoms, 3×3×3 k-mesh): from 37 s (bands at 30 k-points) to 77 s (bands at 59 k-points) on 16 vCPUs (AMD EPYC), summing to 3.2 min.", "Our DFT code, r²SCAN single point with band energies (40 atoms, 18 k-points, bands at 4 k-points): 75 s on 4 vCPUs (Intel Xeon 6975P-C).", "Our DFT code, HSE06 single point with band energies (40 atoms, 4 k-points, bands at 5 k-points): 10 min on 32 vCPUs (AMD EPYC).", "Our DFT code, r²SCAN DFPT permittivity and Born charges with their ground state (40 atoms, 9 k-points): 3.4 min on one H100 GPU.", "Our DFT code, r²SCAN DFPT Γ-point phonons with their ground state (40 atoms, 9 k-points): 11 s on one H100 GPU.", "pydefect, finite-size charge corrections, 14 runs: 3 to 4 s each on 4 vCPUs (AMD EPYC), summing to 48 s.", "Its runs, timed or not, include those on the perfect crystal, and any on an element, but not those behind its hull of competing phases."]}}